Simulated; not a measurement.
{"formula": "Sr2ScInSe5", "space_group": "Cmc2_1", "property": "orbital make-up of the electronic states", "method": {"name": "r²SCAN+rVV10, with Löwdin's projections of the states", "program": "our DFT code", "known_error": "In our tests on 61 crystals, our DFT code and VASP agreed within 0.05 eV on a centre and 1 point on a share nine times in ten, but another choice of orbitals often changes a share by 10 to 60% of itself, and typically moves a centre by 0.1 eV, or by 0.3 for an early metal's d and 0.7 for a metal's p."}, "notes": ["Our DFT code projects the states on free atoms' orbitals, made orthogonal by Löwdin's method, and our own script averages over energy, so counts and shares are approximate.", "A shell's centre is the mean energy of the middle 80% of its filled states, over all its element's atoms, and its marks are the means around their 10% and 90% points. Its count includes its share of the bonds, so a formally empty shell has one too.", "Energies are from the valence-band top, and states are counted down to −17 eV. A shell may have gaps between its marks, so its centre is a mean and needn't be a level. Weight in a distant band can pull a mark far out, and the centre too.", "The shares of the highest filled and the lowest empty state are means over any states that are degenerate with them. Those within 0.3 eV can differ, since a flatter band nearby can outweigh that state.", "The rest of the states lies in shells that aren't named, such as most elements' outer s, or in no orbital, as between the atoms. Most metals' empty p shells aren't projected on, so their neighbours' counts and shares take in part of that weight.", "The empty d shell of Sr is projected on for the shares, and not for the counts.", "The d shells of Sr and Sc are wide enough to take in part of the neighbours' states, so their weight in the filled states can be too high.", "These states are calculated without spin–orbit coupling, which would split In 5p and Se 4p.", "The remaining notes are on the crystal's structure and ground state.", "The gap in r²SCAN+rVV10 is typically 20 to 30% too narrow, by our tests."], "structure": {"cell": {"a": 4.092, "b": 18.004, "c": 12.926}, "sites": [["Sr", "4a", 0, 0.1155, 0], ["Sr", "4a", 0, 0.1354, 0.3679], ["Sc", "4a", 0, 0.2143, 0.6592], ["In", "4a", 0, 0.4491, 0.2383], ["Se", "4a", 0, 0.0545, 0.6186], ["Se", "4a", 0, 0.2866, 0.0216], ["Se", "4a", 0, 0.3084, 0.3063], ["Se", "4a", 0, 0.3587, 0.6798], ["Se", "4a", 0, 0.4939, 0.9149]], "relaxed_in": "r²SCAN+rVV10", "starting_structure": "a calculated one from the Alexandria database"}, "values": {"filled_shells": {"Sc 3d": {"electrons_per_atom": 1.6, "centre_eV": null, "lower_mark_eV": null, "upper_mark_eV": -0.9}, "In 5s": {"electrons_per_atom": 1.0, "centre_eV": -6.22, "lower_mark_eV": -12.7, "upper_mark_eV": -3.5}, "In 5p": {"electrons_per_atom": 1.7, "centre_eV": null, "lower_mark_eV": null, "upper_mark_eV": -1.6}, "Se 4p": {"electrons_per_atom": 5.0, "centre_eV": -1.87, "lower_mark_eV": -3.7, "upper_mark_eV": -0.6}}, "shares_within_0.3_eV_of_the_valence_band_top_percent": {"Se 4p": 91, "Sr 4d": 3, "Sc 3d": 3, "In 5p": 1, "the rest": 2}, "shares_within_0.3_eV_of_the_conduction_band_bottom_percent": {"Sc 3d": 59, "Sr 4d": 16, "Se 4p": 9, "In 5s": 7, "In 5p": 1, "the rest": 8}, "shares_of_the_highest_filled_state_percent": {"Se 4p": 91, "Sc 3d": 3, "Sr 4d": 2, "In 5p": 1, "the rest": 2}, "shares_of_the_lowest_empty_state_percent": {"Sc 3d": 54, "Sr 4d": 22, "In 5s": 9, "Se 4p": 7, "In 5p": 1, "the rest": 8}}, "ground_state": {"method": "r²SCAN+rVV10", "program": "our DFT code", "energy_above_hull_meV_per_atom": 18, "magnetic_order": "none"}, "notes_on_the_results": {"notes": ["Part of Sc 3d lies far down, among the s bands, which pull its lower mark down to −7.7 eV, and can pull its centre too, which comes out at −2.03 eV, so neither is given as a value.", "Part of In 5p lies far down, among the s bands, which pull its lower mark down to −12.4 eV, and can pull its centre too, which comes out at −5.48 eV, so neither is given as a value."]}, "run_times": {"this_property": ["Our DFT code, r²SCAN+rVV10 single point with density of states, 2 runs (18 atoms, 147 k-points, 980-point k-mesh for the density of states): 2.2 to 3.2 min each on 16 vCPUs (AMD EPYC).", "Of these, the runs added for the analysis of the shells (methods run: r²SCAN+rVV10) used 52 vCPU-minutes.", "Of these, the runs added for the analysis of the band edges (methods run: r²SCAN+rVV10) used 35 vCPU-minutes.", "A calculation may also rest on runs that weren't added for it."]}}